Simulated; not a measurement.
{"formula": "LiAsSe2", "space_group": "Cc", "property": "Seebeck coefficient against doping and temperature", "of": {"carriers": "holes"}, "method": {"name": "Boltzmann equation at a constant relaxation time, on HSE06's bands with spin–orbit coupling, as our own script fitted them to its levels and r²SCAN's", "program": "The DFT code and BoltzTraP2 26.3.1", "known_error": "In our tests on 16 doped crystals with gaps under 1 eV in r²SCAN, it missed 66 measured coefficients by 20 μV/K in the median, and nine in ten by under 70."}, "notes": ["BoltzTraP2 interpolated the bands from 576 k-points that symmetry leaves distinct, and misses further points near the edges by about 2 meV.", "Each mass is that of one parabolic band with as many holes and the same conductivity or Seebeck coefficient.", "The values without an axis are for grains of all orientations side by side. In so low a symmetry the axes are the conductivity's principal ones, which are found anew at each doping and temperature.", "While one sign of carrier conducts, the coefficient depends on how the relaxation time changes with energy, and not on its length. The second set of values has scattering in proportion to the density of states, which in doped crystals missed measurements by more, nearly always falling short, and sometimes had the wrong sign.", "The highest power factor is sought among the dopings of 10¹⁷ to 10²¹ per cm³ that give the coefficient the carriers' own sign, and leave the Fermi level within 0.5 eV of the gap.", "Doping only moves the Fermi level in the static crystal's bands, which is crude at 10²¹ per cm³. Phonon drag and polarons are left out, and whether the crystal can be so doped or so heated isn't calculated."], "caution": "Some of these results are doubtful; see the notes after them.", "structure": {"cell": {"a": 12.48, "b": 5.612, "c": 5.637, "beta": 112.72}, "sites": [["Li", "4a", 0, 0.2323, 0], ["As", "4a", 0.2155, 0.283, 0.6711], ["Se", "4a", 0.0136, 0.2634, 0.5193], ["Se", "4a", 0.2574, 0.2869, 0.2768]], "relaxed_in": "r²SCAN", "starting_structure": "a measured one from the Crystallography Open Database"}, "values": {"net_doping_per_cm3": [1e+18, 1e+19, 1e+20, 1e+21], "seebeck_coefficient_microvolt_per_K": {"300 K": [555, 360, 186, 56], "600 K": [666, 468, 275, 108], "900 K": [680, 525, 329, 148]}, "seebeck_coefficient_with_scattering_by_density_of_states_microvolt_per_K": {"300 K": [452, 259, 104, 19], "600 K": [576, 379, 192, 47], "900 K": [529, 444, 252, 83]}, "seebeck_coefficient_by_axis_microvolt_per_K": {"best conducting": {"300 K": [566, 372, 196, 63], "600 K": [676, 479, 285, 112], "900 K": [668, 530, 334, 148]}, "second": {"300 K": [543, 349, 178, 50], "600 K": [658, 460, 268, 107], "900 K": [701, 525, 330, 156]}, "third": {"300 K": [541, 345, 164, 37], "600 K": [639, 441, 248, 89], "900 K": [692, 502, 306, 133]}}, "conductivity_over_relaxation_time_1e18_per_ohm_m_s": {"300 K": [0.042, 0.42, 3.9, 29], "600 K": [0.033, 0.33, 3.2, 25], "900 K": [0.027, 0.26, 2.5, 21]}, "conductivity_over_relaxation_time_by_axis_1e18_per_ohm_m_s": {"best conducting": {"300 K": [0.067, 0.66, 6.5, 55], "600 K": [0.058, 0.58, 5.6, 47], "900 K": [0.049, 0.47, 4.6, 39]}, "second": {"300 K": [0.034, 0.34, 3.0, 20], "600 K": [0.025, 0.25, 2.4, 17], "900 K": [0.02, 0.19, 1.9, 15]}, "third": {"300 K": [0.025, 0.25, 2.3, 11], "600 K": [0.017, 0.17, 1.6, 9.7], "900 K": [0.012, 0.12, 1.1, 8.2]}}, "undoped_seebeck_coefficient_microvolt_per_K": {"600 K": -468, "900 K": -388}, "undoped_seebeck_coefficient_with_scattering_by_density_of_states_microvolt_per_K": {"600 K": -797, "900 K": -628}, "undoped_seebeck_coefficient_by_axis_microvolt_per_K": {"best conducting": {"600 K": -648, "900 K": -490}, "second": {"600 K": -30, "900 K": -134}, "third": {"600 K": 611, "900 K": 393}}, "undoped_conductivity_over_relaxation_time_1e18_per_ohm_m_s": {"600 K": 9.9e-05, "900 K": 0.0095}, "undoped_conductivity_over_relaxation_time_by_axis_1e18_per_ohm_m_s": {"best conducting": {"600 K": 0.00023, "900 K": 0.023}, "second": {"600 K": 4.6e-05, "900 K": 0.0044}, "third": {"600 K": 2e-05, "900 K": 0.0015}}, "undoped_carriers_of_each_sign_per_cm3": {"600 K": 880000000000000.0, "900 K": 9.3e+16}, "fermi_level_below_the_valence_band_top_eV": {"300 K": [-0.09, -0.03, 0.04, 0.17], "600 K": [-0.26, -0.14, -0.02, 0.15], "900 K": [-0.46, -0.28, -0.1, 0.11]}, "conductivity_mass_in_electron_masses": {"300 K": [0.67, 0.68, 0.72, 0.97], "600 K": [0.85, 0.86, 0.89, 1.1], "900 K": [1.1, 1.1, 1.1, 1.3]}, "seebeck_mass_in_electron_masses": {"300 K": [1.6, 1.6, 1.8, 1.9], "600 K": [1.9, 1.9, 1.9, 2.0], "900 K": [2.0, 2.0, 2.0, 2.0]}, "highest_power_factor_over_relaxation_time_1e10_W_per_m_K2_s": {"300 K": 15, "600 K": 33, "900 K": 47}, "doping_at_that_power_factor_per_cm3": {"300 K": 3e+20, "600 K": 4e+20, "900 K": 7e+20}, "seebeck_coefficient_at_that_power_factor_microvolt_per_K": {"300 K": 127, "600 K": 161, "900 K": 170}, "gap_of_these_bands_eV": 1.21}, "ground_state": {"method": "r²SCAN", "program": "dft", "energy_above_hull_meV_per_atom": 0, "magnetic_order": "none"}, "notes_on_the_results": {"notes": ["The bands are r²SCAN's, corrected by a fit to HSE06's own levels at 41 k-points. Near the edges the fit misses a point that is left out of it by about 4 meV, on average.", "The bands have a gap of 1.21 eV, against a gap of 0.90 eV in r²SCAN with spin–orbit coupling.", "Within 0.3 eV of their top, the valence bands have maxima at a point near k = (0.42, 0.53, −0.39) (4 valleys, in one spin–orbit branch), at a point near k = (0.4, 0.54, −0.4) (4 valleys, in one spin–orbit branch, 0.03 eV lower), at a point near k = (0, 0.53, 0) (2 valleys, in one spin–orbit branch, 0.07 eV lower), at a point near k = (0, 0.5, 0) (2 valleys, in one spin–orbit branch, 0.11 eV lower) and further off at other points. Here k is in the reciprocal axes of the conventional cell. Valleys with a barrier of under 15 meV between them count as one. Where the coupling parts the spins, a valley that is named for a point may lie beside it.", "The undoped crystal's own electrons and holes change the coefficient by 10 μV/K or more up to 10¹⁸ per cm³ at 900 K, and the second set's often at heavier doping and lower temperature too. Those values hang on the gap, and on giving electrons and holes the same relaxation time.", "The undoped values hang on the gap, and the coefficient above all on the assumption that electrons and holes have the same relaxation time. At 600 and 900 K they hold only for a perfect crystal, since a real one's defects can outnumber so few carriers. At 600 K the coefficient can be tens of μV/K off, since the sums count no state over 18 kT from the Fermi level. At 300 K the gap is too wide for the sums to give them.", "The remaining notes are on the crystal's structure and ground state.", "Learned potentials relaxed some other structures of this formula and put them higher, and DFT didn't calculate them, so one may still be lower.", "At its size, the gap in r²SCAN is typically 20 to 40% too narrow, by our tests, and can be under half the real one."]}, "run_times": {"this_property": ["r²SCAN+SOC single point with band energies, 8 runs (8 atoms, 48 k-points): from 10 s (bands at 10 k-points) to 37 s (bands at 131 k-points) on 16 vCPUs (AMD EPYC), summing to 3.4 min.", "Gaussian-process model of a hybrid's correction to the bands, 3 runs: 4 s each on 4 vCPUs (AMD EPYC), summing to 12 s.", "HSE06+SOC single point with band energies, 2 runs (8 atoms, 3×3×3 k-mesh, light settings): 90 s (bands at 13 k-points) and 2.2 min (bands at 18 k-points) on 16 vCPUs (AMD EPYC).", "BoltzTraP2, band interpolation and Boltzmann transport (8 atoms, 14 bands, 576 irreducible k-points): 6 s on 4 vCPUs (AMD EPYC).", "BoltzTraP2, band interpolation and search for valleys (8 atoms, 14 bands, 576 irreducible k-points): 7 s on 4 vCPUs (AMD EPYC).", "Together these used 1.9 vCPU-hours."]}}